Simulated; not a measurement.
{"material": "HfO2 with Ca on 3.12% of the cation sites and compensating vacancies on 1.56% of the O sites, as a (001) film at -3% biaxial strain", "wanted": "its permittivity, stiffness and piezoelectric constants", "series": ["Fluorite oxides with 1 Ca on cation sites and 1 anion vacancy, in a cell of 32 formula units, as a (001) film at -3% strain: the host changes", "HfO2 with 1 X on cation sites and 1 anion vacancy, in a cell of 32 formula units, as a (001) film at -3% strain: the element X changes", "HfO2 with 1 Ca on cation sites and 1 anion vacancy, in a cell of 32 formula units, as a (001) film: the strain changes"], "method": "Plane-wave PAW DFT in our DFT code, at 0 K, in a neutral periodic cell of 32 formula units, Hf31CaO63, with a smooth cutoff centred at 570 eV (510 in HSE06). Structures were searched with the learned potential PET-MAD, and relaxed on the forces of r²SCAN+rVV10. The cations are in one fixed quasi-random arrangement. Vacancies and guest anions are on the lowest sites that a search of each stress-free phase found. The search for the tetragonal phase leans against forms in which Hf and Zr lose their eighth bond, so such a form can lie lower. The film is a bulk cell with no surfaces, whose plane is held at this strain from the same composition's stress-free polar phase (positive is tensile). It can stretch and shear out of that plane. The other phases are clamped to that plane, each in the lowest of the orientations that fit it best. One that wasn't found may last in an orientation that fits less well. Values in r²SCAN, PBEsol and LDA are each relaxed again in that functional, on its own lattice. Gaps are between the last filled and the first empty level on four k-points that include Γ, after a search for lower electronic states, and HSE06's are on the r²SCAN+rVV10 structures. Optical permittivities and Born charges are by perturbation theory, on k-points that our DFT code refines. The ions' harmonic response, the stiffness and the Berry phases are by finite differences on the k-point (¼, ¼, ¼).", "definitions": "Permittivities are relative and at fixed strain, stiffnesses are at fixed field, and piezoelectric constants are the proper ones. All are those of one domain, with no part from moving walls, hopping defects or a change of phase. Axes 1, 2 and 3 are x, y and z, which lie along or near each cell's a, b and c. In the polar phase a is the long axis, and c points along the polarisation as counted from the fluorite structure. The tetragonal phase has a cell like the fluorite's, and its fourfold axis is that of its largest shift, which is usually a. d33f is along the normal of the film, with the plane across it clamped. A mean is a third of the trace. Stiffnesses are the slopes of the stress in the strained state, and C13 is that of σ3. The effective polar frequency is that at which one vibration with all the Born charges' strength would give the ions' part of the permittivity. The shifts are means along axis 3, for a field or a strain along it, and linearity is tested only there. Coordinations are Hoppe's effective ones.", "known_errors": ["Mean errors of r²SCAN+rVV10 against measurements at room temperature, with marks that were set beforehand: monoclinic and polar fluorites' static permittivity, 17% on 4 values (mark 25%); bulk yttria-stabilised zirconia's static permittivity, 21% on 4 values (mark 20%) and 44% on 1 change with doping, which misses; doped tetragonal and cubic films' static permittivity, 41% on 6 values (mark 25%), which misses; yttria-stabilised zirconia's optical permittivity, 9% on 1 value (mark 10%).", "For HfO2 and its alloys alone, the sizes were off by these amounts: static permittivity −31 to +145% (8 values).", "For ZrO2 and its alloys alone, the sizes were off by these amounts: static permittivity −11 to +27% (6 values); optical permittivity +9% (1 value).", "Laboratories differ by up to about half on these permittivities. Stiffnesses, piezoelectric constants, strained films and uncompensated vacancies weren't checked against measurements.", "Against denser k-meshes, in one or two doped cells, the semilocal permittivities, stiffnesses and e33 moved by 0.2% at most, and the shears' e by under 2%, but the one k-point splits tetragonal HfO2's two equal principal values by up to 6%.", "In 16 polar cells VASP, along our DFT code's patterns of shifts, differed on average by 2.9% in the ions' part of ε33, 3.7% in e33 and 0.6% in C33.", "In 3 doped hafnias, the standard deviation between two or three quasi-random arrangements was 0 to 2% in the monoclinic phase's mean static permittivity, 1 to 5% in the polar one's, 18 to 39% in the tetragonal one's and 7 to 43% in e33.", "In 5 doped zirconias, the standard deviation between two or three quasi-random arrangements was 0 to 1% in the monoclinic phase's mean static permittivity, 1 to 10% in the polar one's, 2 to 7% in the tetragonal one's and 3 to 32% in e33."], "doubts": ["Some of these results are doubtful; see the notes after them."], "phases": {"polar orthorhombic (Pca2₁)": {"mean_static_permittivity": {"r²SCAN+rVV10": 19.1, "r²SCAN": 19.5, "PBEsol": 20.3, "LDA": 19.6}, "static_permittivity_normal_to_the_film": {"r²SCAN+rVV10": 21.1, "r²SCAN": 21.4, "PBEsol": 21.9, "LDA": 21.1}, "static_permittivity_11_22_33": {"r²SCAN+rVV10": [16.9, 19.5, 21.1], "r²SCAN": [17.3, 19.9, 21.4], "PBEsol": [17.9, 21.0, 21.9], "LDA": [17.3, 20.3, 21.1]}, "mean_optical_permittivity": {"r²SCAN+rVV10": 4.7, "r²SCAN": 4.68, "PBEsol": 5.1, "LDA": 5.13}, "e33_C_per_m2": {"r²SCAN+rVV10": -0.48, "r²SCAN": -0.27, "PBEsol": -0.38, "LDA": -0.59}, "e31_C_per_m2": {"r²SCAN+rVV10": -0.47, "r²SCAN": -0.55, "PBEsol": -0.44, "LDA": -0.31}, "e32_C_per_m2": {"r²SCAN+rVV10": -1.65, "r²SCAN": -1.56, "PBEsol": -1.57, "LDA": -1.61}, "e15_C_per_m2": {"r²SCAN+rVV10": 0.06, "r²SCAN": 0.04, "PBEsol": 0.08, "LDA": 0.12}, "e24_C_per_m2": {"r²SCAN+rVV10": 0.78, "r²SCAN": 0.77, "PBEsol": 0.82, "LDA": 0.86}, "d33f_pm_per_V": {"r²SCAN+rVV10": -1.08, "r²SCAN": -0.62, "PBEsol": -0.9, "LDA": -1.31}, "C11_C22_C33_GPa": {"r²SCAN+rVV10": [482, 403, 443], "r²SCAN": [472, 406, 444], "PBEsol": [459, 386, 426], "LDA": [485, 402, 447]}, "C23_C13_C12_GPa": {"r²SCAN+rVV10": [163, 157, 225], "r²SCAN": [163, 151, 217], "PBEsol": [159, 154, 216], "LDA": [168, 170, 235]}, "C44_C55_C66_GPa": {"r²SCAN+rVV10": [99, 106, 151], "r²SCAN": [98, 102, 148], "PBEsol": [91, 98, 142], "LDA": [95, 105, 150]}, "gap_eV": {"r²SCAN+rVV10": 4.06, "r²SCAN": 4.15, "PBEsol": 3.64, "LDA": 3.57, "HSE06": 5.23}, "lattice_constants_A": {"r²SCAN+rVV10": [5.078, 4.871, 5.169], "r²SCAN": [5.093, 4.883, 5.182], "PBEsol": [5.075, 4.87, 5.17], "LDA": [5.03, 4.831, 5.129]}, "what_explains_them_in_r²SCAN+rVV10": {"angles_deg": [89.9, 90.1, 90.0], "volume_per_cation_site_A3": 31.96, "density_g_per_cm3": 10.685, "by_element": {"Ca": {"coordination": 5.8, "bond_A": 2.261, "bader_charge_e": 1.57, "mean_born_charge_e": 2.58, "shift_against_O_pm_per_MV_per_cm": 0.84, "shift_against_O_pm_per_percent_of_strain": -1.38}, "Hf": {"coordination": 6.7, "bond_A": 2.104, "bader_charge_e": 2.72, "mean_born_charge_e": 5.18, "shift_against_O_pm_per_MV_per_cm": 0.66, "shift_against_O_pm_per_percent_of_strain": -0.58}, "O": {"coordination": 3.4, "bond_A": 2.104, "bader_charge_e": -1.36, "mean_born_charge_e": -2.59}}, "mean_stress_in_the_plane_GPa": -15.6, "anions'_mean_polar_shift_A": 0.296, "vacancies'_and_guest_anions'_sites": [{"what": "anion vacancy", "bonded_sites": ["Ca", "Hf", "Hf"], "nearest_dopant_A": 2.0}], "effective_polar_frequency_per_cm": 333, "ions'_part_of_the_permittivity_33": {"linear": 16.4, "between fields of ±1 MV/cm": 16.4}, "with_the_ions_clamped": {"e33_C_per_m2": 0.64, "C33_GPa": 471}, "ions'_part_of_e33_C_per_m2": {"linear": -1.12, "between strains of ±0.5%": -1.12}}}, "tetragonal (P4₂/nmc)": {"orientation": "It has its fourfold axis along the film's normal.", "mean_static_permittivity": {"r²SCAN+rVV10": 57.5, "PBEsol": 59.7, "LDA": 40.9}, "static_permittivity_normal_to_the_film": {"r²SCAN+rVV10": 18.0, "PBEsol": 19.2, "LDA": 18.9}, "static_permittivity's_principal_values": {"r²SCAN+rVV10": [17.9, 57.4, 97.3], "PBEsol": [19.1, 61.1, 99.1], "LDA": [18.9, 44.6, 59.1]}, "mean_optical_permittivity": {"r²SCAN+rVV10": 4.71, "PBEsol": 5.12, "LDA": 5.17}, "gap_eV": {"r²SCAN+rVV10": 4.51, "PBEsol": 4.03, "LDA": 3.99, "HSE06": 5.68}, "lattice_constants_A": {"r²SCAN+rVV10": [5.078, 4.871, 5.22], "PBEsol": [5.075, 4.87, 5.212], "LDA": [5.03, 4.831, 5.145]}, "share_of_Hf_and_Zr_with_eight_bonds_of_those_that_vacancies_allow": {"r²SCAN+rVV10": 1.0, "PBEsol": 1.0, "LDA": 1.0}, "no_value": {"r²SCAN": "It relaxed to a structure nearer to the polar phase. It ended 0.09 Å rms from the pure polar phase, with 0 atoms over 0.7 Å from its sites, and 6% of the way to the antipolar phase."}, "what_explains_them_in_r²SCAN+rVV10": {"angles_deg": [90.1, 90.1, 90.0], "volume_per_cation_site_A3": 32.28, "density_g_per_cm3": 10.58, "by_element": {"Ca": {"coordination": 6.6, "bond_A": 2.295, "bader_charge_e": 1.57, "mean_born_charge_e": 2.55, "shift_against_O_pm_per_MV_per_cm": 0.62}, "Hf": {"coordination": 6.5, "bond_A": 2.118, "bader_charge_e": 2.73, "mean_born_charge_e": 5.25, "shift_against_O_pm_per_MV_per_cm": 0.5}, "O": {"coordination": 3.3, "bond_A": 2.121, "bader_charge_e": -1.37, "mean_born_charge_e": -2.62}}, "mean_stress_in_the_plane_GPa": -10.1, "anions'_mean_tetragonal_shift_along_a_b_c_A": [0.01, 0.01, 0.26], "vacancies'_and_guest_anions'_sites": [{"what": "anion vacancy", "bonded_sites": ["Ca", "Hf", "Hf", "Hf"], "nearest_dopant_A": 2.0}], "effective_polar_frequency_per_cm": 173, "ions'_part_of_the_permittivity_33": {"linear": 13.5, "between fields of ±1 MV/cm": 13.5}}}, "monoclinic (P2₁/c)": {"orientation": "It has its long axis (when stress-free) along the film's normal and its twofold axis in the film's plane.", "mean_static_permittivity": {"r²SCAN+rVV10": 16.2, "r²SCAN": 16.5, "PBEsol": 17.0, "LDA": 16.3}, "static_permittivity_normal_to_the_film": {"r²SCAN+rVV10": 14.3, "r²SCAN": 14.5, "PBEsol": 14.9, "LDA": 14.2}, "static_permittivity's_principal_values": {"r²SCAN+rVV10": [13.9, 16.9, 17.7], "r²SCAN": [14.0, 17.3, 18.1], "PBEsol": [14.5, 17.8, 18.7], "LDA": [13.9, 17.0, 18.0]}, "mean_optical_permittivity": {"r²SCAN+rVV10": 4.57, "r²SCAN": 4.54, "PBEsol": 4.95, "LDA": 4.98}, "gap_eV": {"r²SCAN+rVV10": 4.22, "r²SCAN": 4.33, "PBEsol": 3.8, "LDA": 3.7, "HSE06": 5.38}, "lattice_constants_A": {"r²SCAN+rVV10": [5.078, 4.871, 5.39], "r²SCAN": [5.093, 4.883, 5.419], "PBEsol": [5.075, 4.87, 5.403], "LDA": [5.03, 4.831, 5.347]}, "what_explains_them_in_r²SCAN+rVV10": {"angles_deg": [82.3, 90.0, 90.0], "volume_per_cation_site_A3": 33.03, "density_g_per_cm3": 10.34, "by_element": {"Ca": {"coordination": 5.7, "bond_A": 2.236, "bader_charge_e": 1.56, "mean_born_charge_e": 2.59, "shift_against_O_pm_per_MV_per_cm": 0.44}, "Hf": {"coordination": 6.5, "bond_A": 2.096, "bader_charge_e": 2.71, "mean_born_charge_e": 5.12, "shift_against_O_pm_per_MV_per_cm": 0.39}, "O": {"coordination": 3.4, "bond_A": 2.098, "bader_charge_e": -1.36, "mean_born_charge_e": -2.56}}, "mean_stress_in_the_plane_GPa": -14.7, "vacancies'_and_guest_anions'_sites": [{"what": "anion vacancy", "bonded_sites": ["Ca", "Hf", "Hf"], "nearest_dopant_A": 2.0}], "effective_polar_frequency_per_cm": 367, "ions'_part_of_the_permittivity_33": {"linear": 9.9, "between fields of ±1 MV/cm": 9.9}}}}, "changes": {"from": "HfO2 with Ca on 3.12% of the cation sites and compensating vacancies on 1.56% of the O sites, as a (001) film at 0% biaxial strain", "the polar phase's static permittivity normal to the film": {"r²SCAN+rVV10": -0.6, "r²SCAN": -1.0, "PBEsol": -0.8, "LDA": -0.3, "methods_agree_on_the_sign": "yes"}, "the polar phase's e33, in C/m²": {"r²SCAN+rVV10": 0.82, "r²SCAN": 0.9, "PBEsol": 0.84, "LDA": 0.77, "methods_agree_on_the_sign": "yes"}, "the polar phase's d33 with its plane clamped, in pm/V": {"r²SCAN+rVV10": 2.18, "r²SCAN": 2.32, "PBEsol": 2.31, "LDA": 2.13, "methods_agree_on_the_sign": "yes"}, "the monoclinic phase's static permittivity normal to the film, with its long axis (when stress-free) along the film's normal and its twofold axis in the film's plane": {"r²SCAN+rVV10": -0.3, "r²SCAN": -0.5, "PBEsol": -0.4, "LDA": -0.3, "methods_agree_on_the_sign": "yes"}}, "r²SCAN+rVV10_structure_of_the_polar_phase": {"cell_A": [[10.156, 0.0, 0.0], [0.0, 9.741, 0.0], [-0.025, 0.019, 10.338]], "fractional_positions": {"Ca": "0.9900 0.9979 0.9930", "Hf": "0.9808 0.9889 0.5036; 0.0148 0.7603 0.7528; 0.0153 0.7611 0.2510; 0.9839 0.4847 0.9985; 0.9811 0.4926 0.5027; 0.0165 0.2598 0.7453; 0.0101 0.2658 0.2668; 0.7668 0.9868 0.7491; 0.7693 0.9887 0.2491; 0.7370 0.7631 0.0015; 0.7318 0.7605 0.5004; 0.7666 0.4886 0.7513; 0.7659 0.4921 0.2483; 0.7320 0.2566 0.0019; 0.7295 0.2580 0.5000; 0.4804 0.9874 0.0009; 0.4810 0.9880 0.5005; 0.5176 0.7597 0.7508; 0.5168 0.7615 0.2508; 0.4886 0.4941 0.9987; 0.4821 0.4901 0.4980; 0.5193 0.2583 0.7484; 0.5165 0.2589 0.2501; 0.2645 0.9849 0.7529; 0.2633 0.9870 0.2531; 0.2299 0.7596 0.0015; 0.2309 0.7596 0.5009; 0.2672 0.4925 0.7466; 0.2652 0.4905 0.2444; 0.2508 0.2637 0.9886; 0.2347 0.2590 0.4978", "O": "0.8680 0.8483 0.8721; 0.8772 0.8477 0.6248; 0.8706 0.8514 0.3781; 0.8727 0.8416 0.1314; 0.9369 0.5812 0.8178; 0.8120 0.5860 0.5680; 0.9346 0.5852 0.3185; 0.8128 0.5810 0.0610; 0.8729 0.3427 0.8767; 0.8772 0.3506 0.6252; 0.8668 0.3534 0.3791; 0.8846 0.3501 0.1286; 0.9362 0.0830 0.7868; 0.8076 0.0818 0.5581; 0.9385 0.0853 0.3167; 0.8181 0.0969 0.0794; 0.6183 0.8985 0.8776; 0.6270 0.8978 0.6253; 0.6192 0.8985 0.3757; 0.6275 0.9020 0.1255; 0.6858 0.6624 0.8150; 0.5614 0.6636 0.5645; 0.6848 0.6630 0.3169; 0.5648 0.6652 0.0685; 0.6216 0.3979 0.8740; 0.6284 0.3984 0.6246; 0.6187 0.3987 0.3740; 0.6319 0.3964 0.1246; 0.6844 0.1598 0.8194; 0.5611 0.1620 0.5682; 0.6846 0.1632 0.3171; 0.5575 0.1633 0.0649; 0.3714 0.8486 0.8768; 0.3773 0.8504 0.6271; 0.3698 0.8493 0.3768; 0.3789 0.8514 0.1258; 0.4368 0.5868 0.8156; 0.3132 0.5857 0.5656; 0.4334 0.5850 0.3117; 0.3121 0.5808 0.0623; 0.3756 0.3547 0.8695; 0.3800 0.3498 0.6224; 0.3676 0.3520 0.3708; 0.3851 0.3535 0.1214; 0.4287 0.0906 0.8222; 0.3113 0.0858 0.5690; 0.4335 0.0864 0.3179; 0.2965 0.0846 0.0674; 0.1263 0.8882 0.8711; 0.1271 0.8986 0.6259; 0.1192 0.8980 0.3787; 0.1320 0.8896 0.1315; 0.1836 0.6575 0.8193; 0.0634 0.6627 0.5697; 0.1860 0.6605 0.3200; 0.0689 0.6483 0.0775; 0.1247 0.3959 0.8746; 0.1304 0.3971 0.6238; 0.1192 0.4020 0.3751; 0.1277 0.3585 0.1193; 0.1759 0.1544 0.8312; 0.0618 0.1679 0.5582; 0.1826 0.1630 0.3137"}}, "notes_on_the_results": {"doubts": ["The methods disagree widely on the polar phase's e33, in C/m²: from -0.59 to -0.27."]}, "run_times": ["one phase's search with PET-MAD, and its r²SCAN+rVV10 relaxations in our DFT code, 6 runs (95 atoms): 601 to 2,834 s each on 4 vCPUs (AMD EPYC).", "one phase's r²SCAN+rVV10 relaxations in our DFT code as a clamped film, with starts and steps from PET-MAD, 3 runs (95 atoms): 134 to 428 s each on 4 vCPUs (AMD EPYC).", "r²SCAN+rVV10 relaxations and responses to fields and strains, for 3 phases, in our DFT code (95 atoms): 2,598 s on 16 vCPUs (AMD EPYC).", "the phases relaxed again in r²SCAN, in our DFT code, with steps from PET-MAD (95 atoms): 260 s on 8 vCPUs (AMD EPYC).", "r²SCAN relaxations and responses to fields and strains, for 3 phases, in our DFT code (95 atoms): 1,486 s on 16 vCPUs (AMD EPYC).", "the phases relaxed again in PBEsol, in our DFT code, with steps from PET-MAD (95 atoms): 104 s on 8 vCPUs (AMD EPYC).", "PBEsol relaxations and responses to fields and strains, for 3 phases, in our DFT code (95 atoms): 1,032 s on 16 vCPUs (AMD EPYC).", "the phases relaxed again in LDA, in our DFT code, with steps from PET-MAD (95 atoms): 138 s on 8 vCPUs (AMD EPYC).", "LDA relaxations and responses to fields and strains, for 3 phases, in our DFT code (95 atoms): 1,079 s on 16 vCPUs (AMD EPYC).", "HSE06 single points in our DFT code, with a search for lower electronic states (95 atoms): 27 s on one H200."]}